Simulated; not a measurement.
{"formula": "C7H3Cl2N", "space_group": "C2/m", "property": "Bader charges", "method": {"name": "r²SCAN+rVV10, with Bader's analysis of the density", "program": "our DFT code", "known_error": "In our tests on over 100 crystals, our DFT code's and VASP's mean charges of an element differed by 0.01 e in the median, and by about 0.3 e at most, in perchlorates, where our DFT code's match a calculation with all the electrons."}, "notes": ["Sites are numbered by element in the order of the structure's list, and are given only where an element's atoms differ by 0.05 e or more.", "A Bader charge is not an oxidation state: in a salt it's usually smaller, and in an alloy it also counts how the atoms share the space.", "Our own script averages the atoms' charges, and gives any maximum of the density on a bond between two like atoms of a non-metal or metalloid to those atoms.", "The remaining notes are on the crystal's structure and ground state.", "In a crystal of molecules, the gap in r²SCAN+rVV10 was typically 35 to 45% narrower than by G₀W₀ in our tests."], "structure": {"cell": {"a": 17.845, "b": 20.435, "c": 3.731, "beta": 101.47}, "sites": [["C", "4g", 0, 0.1117, 0], ["C", "4g", 0, 0.2481, 0], ["C", "4g", 0, 0.3174, 0], ["C", "4i", 0.1771, 0, 0.5784], ["C", "4i", 0.2502, 0, 0.4851], ["C", "4i", 0.3936, 0, 0.2943], ["C", "8j", 0.0628, 0.145, 0.9236], ["C", "8j", 0.0626, 0.2127, 0.9242], ["C", "8j", 0.1412, 0.4407, 0.6564], ["C", "8j", 0.2123, 0.441, 0.561], ["H", "4g", 0, 0.0587, 0], ["H", "4i", 0.4488, 0, 0.2151], ["H", "8j", 0.1111, 0.1187, 0.8609], ["H", "8j", 0.1133, 0.3949, 0.6914], ["N", "4g", 0, 0.3741, 0], ["N", "4i", 0.1174, 0, 0.6559], ["Cl", "8j", 0.1399, 0.2553, 0.8301], ["Cl", "8j", 0.2443, 0.1318, 0.5113]], "relaxed_in": "r²SCAN+rVV10", "starting_structure": "a measured one from the Crystallography Open Database"}, "values": {"mean_charges_e": {"C": 0.19, "H": 0.11, "N": -1.25, "Cl": -0.21}, "charges_of_unlike_sites_e": {"C1": 0.01, "C2": 0.15, "C3": 0.94, "C4": 0.94, "C5": 0.15, "C6": 0.0, "C7": 0.04, "C8": 0.07, "C9": 0.04, "C10": 0.07}, "mean_basin_volumes_Å3": {"C": 9.9, "H": 6.1, "N": 22.7, "Cl": 28.3}}, "ground_state": {"method": "r²SCAN+rVV10", "program": "our DFT code", "energy_above_hull_meV_per_atom": 321, "magnetic_order": "none"}, "notes_on_the_results": {"notes": ["The remaining notes are on the crystal's structure and ground state.", "Its volume ends 5% smaller than in the measured structure from which it began. The calculation leaves out thermal and zero-point expansion."]}, "run_times": {"this_property": ["Our DFT code, r²SCAN+rVV10 single point with Bader charges (52 atoms, 64 k-points): 25 s on 16 vCPUs (AMD EPYC)."]}}